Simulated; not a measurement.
{"title": "Dissociative adsorption, on a free monolayer of MoS₂, with one top S in 16 missing: AlMe₃ monomer dissociates at its bond to Me", "sort": "dissociative adsorption", "process": "Steps of this sort occur in chemical vapour and atomic layer deposition. These molecules and this surface are one of many combinations that were calculated for comparison, and need not be a working process.", "equation": "AlMe₃ → AlMe₂* + Me*", "notation": "A star marks what is bound to the surface. Me is methyl. AlMe₃ arrives as a monomer. Such compounds can form dimers or chains, and the energies leave out what it takes to part those.", "surface": "a free monolayer of MoS₂, with one top S in 16 missing", "molecules": ["AlMe₃, trimethylaluminium (TMA)"], "series": [{"series": "on several surfaces: AlMe₃ monomer dissociates at its bond to Me", "what_changes": "the surface", "here": "a free monolayer of MoS₂, with one top S in 16 missing"}], "method": {"slab": "The sheet has the bulk crystal's lattice, and one atom is held so that it can't drift. The cell has r²SCAN+rVV10's own lattice constants. For this record DFT relaxed all but the 1 held atoms of the slab's 47 (Mo₁₆S₃₁), in a periodic cell of 12.69 by 12.69 Å at 120° (1.40 nm²) that is 22.5 Å high.", "dft": "Plane-wave PAW DFT in our DFT code, with a cutoff of 510 eV (around which the plane waves fade out), a 2×2 mesh of k-points shifted from Γ by 0.5 and 0.5 of a step, Gaussian smearing of 0.01 eV and a dipole correction. Each gas is one molecule in a box, at the same cutoff. Structures were converged on r²SCAN+rVV10's own forces, to 0.03 eV/Å unless a doubt says otherwise, by our optimiser, in which a learned potential only chooses the next point. Each energy is then a single point with a search for lower electronic states, magnetic ones included. The values in HSE06-D3(BJ), rev-vdW-DF2 and RPBE are such single points on r²SCAN+rVV10's structures, and not those methods' own minima or saddles. RPBE has no dispersion term, so can put a state that dispersion binds, as it does a large adsorbed molecule, far too high.", "search": "Paths were searched with the potential PET-MAD (PET-MAD-S 1.6, learned from r²SCAN without spin), with D3(BJ) added. From 6 choices of reacting atoms it relaxed 199 poses with the bonds half made, tried to climb from 33 of them to saddles, and drove the bonds from 20 other starts, and found 33 paths, repeats included. The choices were of these sorts: with the molecule's Al brought to an S atom bonded to three Mo, and its C to a Mo atom bonded to five S; with the molecule's Al brought to an S atom bonded to three Mo, and its C to a Mo atom bonded to five S, across the bond between those. A second learned potential made 152 further searches for saddles and relaxed 200 poses of the adsorbed gas. The path that is given began as the second potential's proposal. 3 of the lowest paths were then tried in DFT. The record gives one that runs downhill from the gas if there is one, and otherwise the lowest, preferring those without side reactions. Each saddle has a negative curvature in DFT, and was followed down on both sides. A lower path, or another reaction altogether, may exist. Any barrier between the gas and the path's start wasn't searched for in DFT.", "zero_point_terms": "They are harmonic, from the vibrations of 17 atoms at and around the reacting bonds, with all the others held. Each is for r²SCAN+rVV10's own states, and needn't suit a method whose value is between others. None is given for a value whose free molecule isn't wholly among those atoms. ", "warnings": "The optimiser's points go through the program's interface for dynamics, which can warn of a trajectory's energy whenever the search jumps to an unrelated structure. A real change of electronic state at a given structure shows against its single point, and is then listed as a doubt."}, "known_errors": ["This sort of step missed our check against measurements. Against 2 measured activation energies of water's and methanol's sticking on Si(001), with zero-point terms added, r²SCAN+rVV10 was off by 0.45 eV on average (123% of their mean size), and too low in each. On the same structures the error was 0.27 eV (74%) in HSE06-D3(BJ), 0.33 eV (92%) in rev-vdW-DF2, 0.15 eV (40%) in RPBE. An apparent activation energy of sticking is only a rough measure of the saddle's energy from the gas. No precursor was checked.", "In 97 random steps of this kind, searched with one potential, a second search with twice the tries found a path more than 0.1 eV lower, or one with no barrier, in 16, where barriers averaged 0.9 eV. Three slower ones hadn't ended, and neither search can find a mechanism that wasn't among its routes.", "On our structures, mostly of non-metals, VASP's single points repeated 133 of r²SCAN+rVV10's barriers to 0.008 eV on average (1% of their mean size), and 159 reaction energies to 0.012 eV (1%). A finer k-mesh moved such values by under 0.01 eV on average (under 1%), and by 0.17 eV at most.", "Energies are electronic ones, extrapolated to no smearing, with no zero-point, thermal or entropy terms and no spin–orbit coupling. They hold for this slab and coverage, and the slab's size wasn't varied for this case."], "doubts": ["Some of these results are doubtful; see the notes after them."], "reacting_bonds": {"site_and_mechanism": "with the molecule's Al brought to an S atom bonded to three Mo, and its C to a Mo atom bonded to five S", "bonds_to_form": ["Al48–S33", "C53–Mo32"], "bonds_to_break": ["Al48–C53"]}, "outcome": "Two saddles were found on the path.", "values": [{"quantity": "barrier", "definition": "The energy of saddle 2 less that of the path's start. It's the path's largest rise from a minimum to a later saddle. In HSE06-D3(BJ), another of the path's saddles or minima gives a larger value, which is the one given.", "eV": {"r²SCAN+rVV10": 1.31, "HSE06-D3(BJ)": 0.95, "rev-vdW-DF2": 1.53, "RPBE": 1.98}, "agreement": "The slab's 3 methods with dispersion span 0.58 eV, or 44% of r²SCAN+rVV10's value.", "zero_point_term_to_add_eV": {"r²SCAN+rVV10": 0.02}}, {"quantity": "saddle's energy from the gas", "definition": "The energy of saddle 2 less that of the reactants apart. It's negative where the saddle lies below the gas's level. In HSE06-D3(BJ), another of the path's saddles or minima gives a larger value, which is the one given.", "eV": {"r²SCAN+rVV10": 0.67, "HSE06-D3(BJ)": 0.05, "rev-vdW-DF2": 0.92, "RPBE": 2.28}, "agreement": "The slab's 3 methods with dispersion agree on the sign, and span 0.87 eV, or 130% of r²SCAN+rVV10's value. RPBE, without dispersion, has the same sign as r²SCAN+rVV10."}, {"quantity": "reverse barrier", "definition": "The energy of saddle 2 less that of the path's end. It's the largest such rise on the way back from the path's end. In HSE06-D3(BJ), another of the path's saddles or minima gives a larger value, which is the one given.", "eV": {"r²SCAN+rVV10": 0.17, "HSE06-D3(BJ)": 0.2, "rev-vdW-DF2": 0.13, "RPBE": 0.08}, "agreement": "The slab's 3 methods with dispersion span 0.07 eV, or 41% of r²SCAN+rVV10's value.", "zero_point_term_to_add_eV": {"r²SCAN+rVV10": -0.02}}, {"quantity": "largest rise", "definition": "Each method's own largest rise from one state to a later one, between the reactants and the products, among the states that it calculated. In r²SCAN+rVV10 it's from the path's start to saddle 2.", "eV": {"r²SCAN+rVV10": 1.31, "HSE06-D3(BJ)": 0.95, "rev-vdW-DF2": 1.53, "RPBE": 2.28}, "agreement": "The slab's 3 methods with dispersion span 0.58 eV, or 44% of r²SCAN+rVV10's value.", "zero_point_term_to_add_eV": {"r²SCAN+rVV10": 0.02}}, {"quantity": "adsorption energy", "definition": "The energy of the path's start less that of the reactants apart. It's negative where the gas binds, before it reacts. Only places near the reacting sites were searched.", "eV": {"r²SCAN+rVV10": -0.65, "HSE06-D3(BJ)": -0.89, "rev-vdW-DF2": -0.61, "RPBE": 0.3}, "agreement": "The slab's 3 methods with dispersion agree on the sign, and span 0.28 eV, or 43% of r²SCAN+rVV10's value. RPBE, without dispersion, has the opposite sign to r²SCAN+rVV10."}, {"quantity": "reaction energy", "definition": "The energy of the path's end less that of the reactants apart. It's negative where the step releases energy. The product is the minimum in which this path ends, and may not be the lowest.", "eV": {"r²SCAN+rVV10": 0.5, "HSE06-D3(BJ)": -0.15, "rev-vdW-DF2": 0.79, "RPBE": 2.2}, "agreement": "The slab's 3 methods with dispersion disagree on the sign, and span 0.94 eV, or 188% of r²SCAN+rVV10's value. RPBE, without dispersion, has the same sign as r²SCAN+rVV10."}, {"quantity": "reaction energy to the lowest product found", "definition": "The same equation's energy, to the lowest product of a separate search over sites and conformers, which a learned potential proposed and DFT relaxed. No path to that product was calculated. This case's series take this value. Its route or site, before it relaxed: with the molecule's Al brought to an S atom bonded to three Mo, and its C to a Mo atom bonded to five S. In it Mo32 is bonded to C49, S44, S16, S12, S45 and S13; S33 is bonded to Mo17, Mo21, Al48 and Mo20; Al48 is bonded to C53, C57, S33 and S38; C49 is bonded to H50, H51, H52, Mo32 and Mo31. Its total moment in r²SCAN+rVV10 is 0.0 μB, unlike that of the path's end.", "eV": {"r²SCAN+rVV10": 0.38, "HSE06-D3(BJ)": -0.22, "rev-vdW-DF2": 0.44, "RPBE": 1.91}, "agreement": "The slab's 3 methods with dispersion disagree on the sign, and span 0.66 eV, or 174% of r²SCAN+rVV10's value. RPBE, without dispersion, has the same sign as r²SCAN+rVV10."}], "notes": ["No rate is given, since the barrier or the vibrations that were calculated don't support one.", "In rev-vdW-DF2 the atoms' moments differ much from r²SCAN+rVV10's in saddle 1."], "states": {"about": "All of these are r²SCAN+rVV10's, unless a key names another method. An atom's number is its place in the cell, and a bonded neighbour is any atom within about 1.3 times the sum of the covalent radii, which at a saddle can be a mere contact. Energies count from the surface before the step, with any arriving gas far away. An imaginary wavenumber is from DFT's curvature along a direction that the optimiser's model gave, so its size is a lower limit. Stiff vibrations are the harmonic ones above 1300 cm⁻¹, of the atoms around the reacting bonds alone. Atoms' moments are Hirshfeld's. A slab's gap and edges are those of the whole thin slab at its k-points, surface states and underside included, so they aren't the material's own. Those points omit Γ, so they can overstate even the slab's gap, and serve only to compare states. Where a molecule has no bound empty level, its LUMO is a state of its box. The dipole is the whole cell's, and is positive where its positive end is on top.", "in_order": [{"state": "the surface before the step", "is": "a minimum", "bonded_neighbours_Å": {"Mo32": "S16 2.37, S13 2.39, S12 2.39, S45 2.39, S44 2.39", "S33": "Mo17 2.39, Mo20 2.39, Mo21 2.43"}, "bader_charges_e": {"Mo32": 1.16, "S33": -0.68}, "gap_eV": {"r²SCAN+rVV10": 1.22, "HSE06-D3(BJ)": 1.68}, "band_edges_from_the_vacuum_eV": {"r²SCAN+rVV10": {"highest_filled": -6.06, "lowest_empty": -4.84}, "HSE06-D3(BJ)": {"highest_filled": -6.29, "lowest_empty": -4.61}}, "dipole_e_Å": 0.0}, {"state": "the arriving gas", "is": "a molecule of AlC₃H₉", "lengths_Å": {"Al48–C53": 1.95}, "stiff_vibrations_per_cm": [1443, 1446, 3004, 3067, 3096], "bonded_neighbours_Å": {"Al48": "C49 1.95, C53 1.95, C57 1.95", "C53": "H54 1.09, H55 1.09, H56 1.10, Al48 1.95"}, "bader_charges_e": {"Al48": 2.35, "C53": -0.75}, "homo_lumo_gap_eV": {"r²SCAN+rVV10": 5.74, "HSE06-D3(BJ)": 6.39}}, {"state": "the path's start", "is": "a minimum", "energy_eV": -0.65, "lengths_Å": {"Al48–S33": 3.95, "C53–Mo32": 4.66, "Al48–C53": 1.97}, "stiff_vibrations_per_cm": [1434, 1437, 2996, 3062, 3088], "bonded_neighbours_Å": {"Mo32": "S16 2.37, S13 2.39, S12 2.39, S44 2.39, S45 2.40", "S33": "Mo17 2.39, Mo20 2.39, Mo21 2.43", "Al48": "C57 1.96, C49 1.97, C53 1.97, S36 2.68", "C53": "H56 1.09, H55 1.09, H54 1.10, Al48 1.97"}, "bader_charges_e": {"Mo32": 1.17, "S33": -0.67, "Al48": 2.35, "C53": -0.72, "sum over the atoms from the gas": 0.03}, "gap_eV": {"r²SCAN+rVV10": 1.2, "HSE06-D3(BJ)": 1.66}, "dipole_e_Å": -0.17, "other_bonds_since_the_reactants": "S36–Al48 formed"}, {"state": "saddle 1", "is": "a saddle", "energy_eV": 0.59, "lengths_Å": {"Al48–S33": 3.45, "C53–Mo32": 2.6, "Al48–C53": 2.2}, "angles_deg": {"C53–Al48–S33": 68, "Al48–C53–Mo32": 151}, "imaginary_wavenumber_per_cm": 312, "stiff_vibrations_per_cm": [1366, 2994, 3184, 3220], "bonded_neighbours_Å": {"Mo32": "S44 2.39, S45 2.39, S16 2.42, S12 2.42, S13 2.43, C53 2.60", "S33": "Mo17 2.37, Mo21 2.38, Mo20 2.43", "Al48": "C57 1.95, C49 1.95, C53 2.20, S36 2.61", "C53": "H55 1.08, H56 1.08, H54 1.09, Al48 2.20, Mo32 2.60"}, "bader_charges_e": {"Mo32": 1.24, "S33": -0.73, "Al48": 2.33, "C53": -0.69, "sum over the atoms from the gas": 0.29}, "moments_muB": {"cell": 0.0, "Mo20": 0.58, "Mo31": -0.57}, "gap_eV": {"r²SCAN+rVV10": 0.96, "HSE06-D3(BJ)": 1.59}, "dipole_e_Å": 0.32, "other_bonds_since_the_reactants": "S36–Al48 formed"}, {"state": "intermediate 1", "is": "a minimum", "energy_eV": 0.57, "lengths_Å": {"Al48–S33": 3.42, "C53–Mo32": 2.46, "Al48–C53": 2.38}, "other_bonds_since_the_reactants": "S36–Al48 formed"}, {"state": "saddle 2", "is": "a saddle", "energy_eV": 0.67, "lengths_Å": {"Al48–S33": 3.07, "C53–Mo32": 2.34, "Al48–C53": 3.25}, "angles_deg": {"C53–Al48–S33": 61, "Al48–C53–Mo32": 143}, "imaginary_wavenumber_per_cm": 49, "stiff_vibrations_per_cm": [1427, 1433, 2970, 3058, 3076], "bonded_neighbours_Å": {"Mo32": "C53 2.34, S44 2.39, S45 2.39, S16 2.41, S12 2.43, S13 2.43", "S33": "Mo17 2.39, Mo20 2.41, Mo21 2.42", "Al48": "C49 1.93, C57 1.93, S36 2.34", "C53": "H55 1.09, H54 1.09, H56 1.09, Mo32 2.34"}, "bader_charges_e": {"Mo32": 1.29, "S33": -0.8, "Al48": 2.31, "C53": -0.35, "sum over the atoms from the gas": 0.44}, "moments_muB": {"cell": 2.0, "Mo20": 0.8, "Mo31": 0.73, "Mo32": 0.14}, "gap_eV": {"r²SCAN+rVV10": 0.87, "HSE06-D3(BJ)": 1.54}, "dipole_e_Å": 0.55, "other_bonds_since_the_reactants": "S36–Al48 formed"}, {"state": "the path's end", "is": "a minimum", "energy_eV": 0.5, "lengths_Å": {"Al48–S33": 2.5, "C53–Mo32": 2.3, "Al48–C53": 3.49}, "stiff_vibrations_per_cm": [1429, 1437, 2993, 3067, 3097], "bonded_neighbours_Å": {"Mo32": "C53 2.30, S44 2.39, S45 2.40, S16 2.41, S12 2.42, S13 2.42", "S33": "Mo20 2.42, Mo17 2.43, Mo21 2.44, Al48 2.50", "Al48": "C57 1.94, C49 1.94, S36 2.45, S33 2.50", "C53": "H56 1.09, H54 1.09, H55 1.09, Mo32 2.30"}, "bader_charges_e": {"Mo32": 1.3, "S33": -0.97, "Al48": 2.33, "C53": -0.37, "sum over the atoms from the gas": 0.48}, "moments_muB": {"cell": -2.0, "Mo20": -0.79, "Mo31": -0.73, "Mo32": -0.15}, "gap_eV": {"r²SCAN+rVV10": 0.85, "HSE06-D3(BJ)": 1.5}, "dipole_e_Å": 0.4, "other_bonds_since_the_reactants": "S36–Al48 formed"}]}, "structures": {"about": "Positions in Å of the reacting groups and the atoms that hold them, with the vacuum along +z. The slab is periodic in its plane, so two bonded atoms may be printed a cell apart. The minima and saddles are r²SCAN+rVV10's.", "the path's start": "S12 3.16 9.20 6.06; S13 4.73 11.91 6.05; S16 6.33 9.18 6.00; Mo17 6.33 12.81 7.61; Mo20 7.86 10.07 7.57; Mo21 9.50 12.83 7.65; Mo32 4.79 10.07 7.57; S33 7.87 11.86 9.16; S36 9.41 9.17 9.17; S44 3.25 9.18 9.17; S45 4.79 11.86 9.17; Al48 8.85 9.10 11.80; C49 9.78 10.76 12.29; H50 9.66 10.89 13.37; H51 9.39 11.67 11.82; H52 10.85 10.72 12.10; C53 6.89 9.11 11.62; H54 6.46 9.25 12.62; H55 6.47 8.17 11.23; H56 6.51 9.92 11.00; C57 9.77 7.43 12.29; H58 10.85 7.46 12.11; H59 9.64 7.30 13.37; H60 9.38 6.52 11.82", "saddle 1": "S12 3.24 9.17 6.22; S13 4.77 11.80 6.20; S16 6.32 9.16 6.17; Mo17 6.35 12.80 7.67; Mo20 7.98 10.04 7.56; Mo21 9.54 12.81 7.62; Mo32 4.81 10.02 7.86; S33 7.97 11.89 9.14; S36 9.41 9.10 9.24; S44 3.14 9.10 9.30; S45 4.77 11.95 9.28; Al48 7.82 9.20 11.30; C49 8.35 10.84 12.22; H50 8.50 10.59 13.28; H51 7.60 11.63 12.16; H52 9.28 11.26 11.85; C53 6.00 9.39 10.08; H54 5.28 9.66 10.85; H55 6.18 8.35 9.89; H56 6.69 10.16 9.73; C57 7.88 7.49 12.25; H58 8.83 6.98 12.11; H59 7.78 7.72 13.32; H60 7.09 6.79 11.97", "saddle 2": "S12 3.23 9.15 6.13; S13 4.78 11.84 6.13; S16 6.34 9.15 6.14; Mo17 6.35 12.80 7.66; Mo20 7.97 10.08 7.56; Mo21 9.54 12.81 7.62; Mo32 4.79 10.04 7.76; S33 7.95 11.87 9.17; S36 9.52 9.14 9.17; S44 3.13 9.13 9.22; S45 4.74 11.94 9.22; Al48 8.76 9.79 11.28; C49 9.49 11.32 12.21; H50 10.21 10.97 12.96; H51 8.66 11.79 12.76; H52 9.96 12.08 11.60; C53 5.98 9.35 9.65; H54 5.31 8.76 10.28; H55 6.88 8.74 9.56; H56 6.24 10.25 10.22; C57 7.88 8.35 12.23; H58 8.65 7.76 12.74; H59 7.23 8.77 13.00; H60 7.29 7.66 11.63", "the path's end": "S12 3.22 9.15 6.07; S13 4.80 11.87 6.09; S16 6.35 9.15 6.10; Mo17 6.35 12.80 7.65; Mo20 7.98 10.07 7.54; Mo21 9.55 12.81 7.59; Mo32 4.78 10.05 7.69; S33 7.98 11.84 9.18; S36 9.55 9.17 9.16; S44 3.13 9.13 9.16; S45 4.72 11.92 9.18; Al48 8.85 10.49 11.10; C49 10.13 11.58 12.07; H50 11.15 11.17 12.03; H51 9.82 11.58 13.12; H52 10.19 12.62 11.73; C53 5.97 9.32 9.52; H54 5.35 8.65 10.12; H55 6.94 8.81 9.44; H56 6.14 10.20 10.14; C57 7.67 9.36 12.15; H58 8.24 9.12 13.05; H59 6.77 9.89 12.47; H60 7.36 8.43 11.68"}, "notes_on_the_results": {"doubts": ["A lower electronic state turned up at the path's end, and was relaxed there. The path itself was followed in a higher one.", "The total spin changes between intermediate 1 and saddle 2. The crossing between the spin states wasn't calculated, and may lie higher or slow the step.", "The single point of saddle 2 has a force of 0.14 eV/Å, where the run that made its structure had 0.01.", "The program warned of the electronic state or energy of saddle 2 (changed order)."]}, "run_times": ["search for the step's paths with the learned potential PET-MAD and D3(BJ) (60 atoms): 1,856 s on 16 vCPUs (AMD EPYC).", "first guesses at the step's saddles with the learned potential PET-MAD and D3(BJ) (60 atoms): 248 s on 16 vCPUs (AMD EPYC).", "searches for saddles and their ends with a learned potential, and not DFT, 3 runs (60 atoms): 23 to 422 s each on one shared H100.", "turning groups about their bonds, with no energies: 2 s on 4 vCPUs (Intel Xeon).", "relaxations with a learned potential, and not DFT, 2 runs (60 atoms): 25 to 39 s each on one shared H100.", "checks of the proposed structures with the learned potential PET-MAD and D3(BJ), 2 runs (60 atoms): 23 to 131 s each on 8 vCPUs (AMD EPYC).", "r²SCAN+rVV10 relaxation in our DFT code, with the learned potential PET-MAD choosing the steps, 10 runs (47 to 60 atoms): 66 to 402 s each on 16 vCPUs (AMD EPYC, Intel Xeon).", "r²SCAN+rVV10 single point in our DFT code, with a search for lower electronic states, 21 runs (47 to 60 atoms): 167 to 1,063 s each on 16 vCPUs (AMD EPYC, Intel Xeon).", "r²SCAN+rVV10 relaxation of a molecule in our DFT code, with the learned potential PET-MAD choosing the steps (13 atoms): 20 s on 8 vCPUs (AMD EPYC).", "r²SCAN+rVV10 single point of a molecule in our DFT code, with a search for lower electronic states (13 atoms): 33 s on 8 vCPUs (AMD EPYC).", "r²SCAN+rVV10 search for saddles and their ends in our DFT code, with the learned potential PET-MAD choosing the steps, 2 runs (60 atoms): 4,356 to 7,579 s each on 16 vCPUs (AMD EPYC).", "search for the lowest product with the learned potential PET-MAD and D3(BJ) (60 atoms): 179 s on 16 vCPUs (Intel Xeon).", "rev-vdW-DF2 single point in our DFT code, with a search for lower electronic states, 2 runs (47 to 60 atoms): 80 to 360 s each on 16 vCPUs (AMD EPYC 9755, Intel Xeon).", "RPBE single point in our DFT code, with a search for lower electronic states, 2 runs (47 to 60 atoms): 180 to 204 s each on 16 vCPUs (AMD EPYC 9755, Intel Xeon).", "HSE06-D3(BJ) single point in our DFT code, with a search for lower electronic states, 2 runs (47 to 60 atoms): 25 to 28 s each on one H100.", "rev-vdW-DF2 single point of a molecule in our DFT code, with a search for lower electronic states (13 atoms): 16 s on 8 vCPUs (AMD EPYC).", "RPBE single point of a molecule in our DFT code, with a search for lower electronic states (13 atoms): 9 s on 8 vCPUs (AMD EPYC).", "HSE06-D3(BJ) single point of a molecule in our DFT code, with a search for lower electronic states (13 atoms): 20 s on 8 vCPUs (AMD EPYC).", "rev-vdW-DF2 single points on 4 structures in our DFT code, with a search for lower electronic states (60 atoms): 897 s on 16 vCPUs (AMD EPYC 9755).", "RPBE single points on 4 structures in our DFT code, with a search for lower electronic states (60 atoms): 528 s on 16 vCPUs (AMD EPYC).", "HSE06-D3(BJ) single points on 4 structures in our DFT code, with a search for lower electronic states (60 atoms): 102 s on one H100.", "r²SCAN+rVV10 force constants by finite differences in our DFT code, 5 runs (47 to 60 atoms): 578 to 3,755 s each on 16 vCPUs (AMD EPYC, Intel Xeon).", "r²SCAN+rVV10 force constants by finite differences in our DFT code (13 atoms): 132 s on 8 vCPUs (AMD EPYC)."]}